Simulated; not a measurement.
{"formula": "Sr2MnAs2", "space_group": "Ibam", "property": "Bader charges", "method": {"name": "r²SCAN+rVV10, with Bader's analysis of the density", "program": "our DFT code", "known_error": "In our tests on over 100 crystals, our DFT code's and VASP's mean charges of an element differed by 0.01 e in the median, and by about 0.3 e at most, in perchlorates, where our DFT code's match a calculation with all the electrons."}, "notes": ["A Bader charge is not an oxidation state: in a salt it's usually smaller, and in an alloy it also counts how the atoms share the space.", "Our own script averages the atoms' charges, and gives any maximum of the density on a bond between two like atoms of a non-metal or metalloid to those atoms.", "The remaining notes are on the crystal's structure and ground state.", "Without a U, the gap in r²SCAN+rVV10 of a compound with moments on an open d shell can be several times too narrow.", "r²SCAN+rVV10 can choose the wrong magnetic order, or give one to a crystal that really has none."], "values": {"mean_charges_e": {"Sr": 1.41, "Mn": 0.7, "As": -1.76}, "mean_basin_volumes_Å3": {"Sr": 20.6, "Mn": 14.1, "As": 39.6}}, "structure": {"cell": {"a": 6.72, "b": 12.798, "c": 6.26}, "sites": [["Sr", "8j", 0.1847, 0.3575, 0], ["Mn", "4a", 0, 0, 0.25], ["As", "8j", 0.2134, 0.1117, 0]], "relaxed_in": "r²SCAN+rVV10", "starting_structure": "a calculated one, made by putting other elements into a structure from the Materials Project or the Crystallography Open Database and relaxing it with the learned potential PET-OMat"}, "ground_state": {"method": "r²SCAN+rVV10", "program": "our DFT code", "energy_above_hull_meV_per_atom": 0, "magnetic_order": "antiferromagnetic"}, "run_times": {"this_property": ["Our DFT code, r²SCAN+rVV10 single point with Bader charges (20 atoms, 100 k-points, spin-polarised): 46 s on 16 vCPUs (AMD EPYC)."]}}